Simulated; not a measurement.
{"step": "CH3CH2I* → C2H5* + I*", "face": "Mo(110)", "about": "Part of a network of reactions for the thermal atomic layer deposition of Mo on itself. The slab was cut from the crystal at rev-vdW-DF2's lattice (a = 3.149 Å), and is 6.7 Å thick, with its lowest 50% of atoms held. In rev-vdW-DF2's tests of this slab with Cl, CO and an adatom, a finer k-mesh than the energies' moved an energy of adsorption by up to 0.03 eV (1.5%), a wider cell (where the site was the same) by 0.02 eV (0.8%), and more held layers by 0.02 eV (0.9%), where the percentages are of those energies' mean size. ", "method": "Plane-wave PAW DFT in our DFT code. rev-vdW-DF2 made the structures and vibrations, from starts that learned potentials proposed, and r²SCAN+rVV10, optB88-vdW and RPBE are single points on those structures. optB88-vdW is close kin to rev-vdW-DF2, so their agreement shows little, and RPBE has no dispersion, so it binds large fragments too weakly. A star marks what is adsorbed. Each fragment is alone in its cell on a clean face, where a film that grows is crowded and rough. Energies are electronic, with no zero-point energy unless they say so. The slab is Mo64, with its lowest 32 atoms held, in a cell of 1.12 nm² by 25 Å, with a dipole correction. Its k-mesh is 2×2 shifted for structures and 3×3 for energies, which are extrapolated from a Gaussian smearing of 0.2 eV. Each energy had a search for lower electronic states. rev-vdW-DF2's also tested for a magnet, and the other methods have spin only where it found one. Wavenumbers are with the slab held still, so by the reduced mass the stretch of a bond to one of its atoms is too low, by up to about half where that atom is much the lighter. Reactants and products are each at their lowest found, and apart, from runs that aren't among those timed here. Free molecules and solids were relaxed in rev-vdW-DF2 too, in cells and meshes of their own, and each method has one cutoff for them and the slab. Atoms count as bonded within 1.22 times the sum of their covalent radii plus 0.1 Å, and hollows of different stacking aren't told apart.", "search": "The learned potential PET-MAD began 18 scans and 40 guesses with the bonds half made, and refined the lowest, which it also tried at 24 other places. Another learned potential climbed from 32 copies of the lowest tops. DFT tried 4 of the lowest paths, and a lower one may exist. Moves between sites and conformers are taken to be faster than the step. One calculator jumped between all these structures, which is the likely cause of any warning on its trajectory's energy.", "known_errors": ["Against 15 barriers of small molecules on Ru, Rh, Ir and NiAl, derived from measurements (three are those of functionals that match molecular beams, one of them RPBE), the mean absolute error was 0.41 eV (46% of the mean size) in rev-vdW-DF2, 0.50 (55%) in r²SCAN+rVV10, 0.35 (39%) in optB88-vdW and 0.16 (18%) in RPBE. On average rev-vdW-DF2 put the 7 from the gas 0.56 eV (77%) too low, the 5 splittings on the surface 0.29 eV (31%) too low and the 3 recombinations 0.28 eV (22%) too high. In rev-vdW-DF2, 29 differences between them of over 0.2 eV (0.87 on average) were 58% off, and 86% had the right sign. So rev-vdW-DF2 missed our pass mark (0.2 eV and 25%, with differences under 50% off and 85% right in sign). RPBE met it. Trends between faces are barely tested. No measured case had a halogen, a precursor or a large ligand, or was on Mo or a silicide.", "A random 162 steps were searched again on PET-MAD alone, about three times as hard and from another seed. In rev-vdW-DF2 its top was over 0.1 eV lower (about 14% of a typical barrier) in 24, and that much higher in 11. Only 10 of the lower ones were converged saddles that lead to the products, and those were at most 0.5 eV lower.", "As a test of the program alone, VASP made r²SCAN+rVV10 single points on the same structures for 1099 steps of smaller fragments without spin. Its barriers differed from our DFT code's by a mean 0.004 eV (0.6% of their mean size), and by at most 0.03."], "outcome": "The top is a saddle that was converged on DFT's forces, with a negative curvature along its mode. DFT relaxations from its two sides gave the structures before and after it. Those could stop at 0.05 eV/Å, so either may be a shelf and no true minimum.", "top_above_the_reactants_eV": {"rev-vdW-DF2": 0.25, "r²SCAN+rVV10": 0.24, "optB88-vdW": 0.26, "RPBE": 0.31, "range": "0.07 eV, 26% of their mean size (0.02 eV without RPBE)"}, "top_above_the_free_molecule_eV": {"rev-vdW-DF2": -1.16, "r²SCAN+rVV10": -1.31, "optB88-vdW": -1.15, "RPBE": -0.24, "range": "1.07 eV, 111% of their mean size (0.16 eV without RPBE)", "signs": "agree"}, "reaction_energy_eV": {"rev-vdW-DF2": -2.07, "r²SCAN+rVV10": -2.31, "optB88-vdW": -1.96, "RPBE": -1.69, "range": "0.62 eV, 31% of their mean size (0.35 eV without RPBE)", "signs": "agree"}, "rates": {"about": "By transition-state theory, at kT/h over the highest in free energy of the top and the two sides, with no tunnelling, diffusion or count of equivalent paths. Where two fragments meet, a constant is per site, and is to be multiplied by both coverages. The adsorbate's atoms vibrate harmonically on a rigid slab, with imaginary modes and those under 50 cm⁻¹ raised to that, which understates the entropy of what is loosely bound.", "°C": [200, 300, 400], "forward": {"rev-vdW-DF2_zero_point_change_to_the_top_eV": -0.06, "rev-vdW-DF2_prefactor_over_the_top_at_300_°C_per_s": "7.4e+12", "log10_rate_constant_per_s": {"rev-vdW-DF2": [10.8, 11.3, 11.5], "r²SCAN+rVV10": [10.9, 11.3, 11.6], "optB88-vdW": [10.7, 11.1, 11.4], "RPBE": [10.1, 10.7, 11.0], "range": [0.8, 0.6, 0.6], "range_without_RPBE": [0.2, 0.2, 0.2]}}, "backward": {"rev-vdW-DF2_zero_point_change_to_the_top_eV": 0.0, "rev-vdW-DF2_prefactor_over_the_top_at_300_°C_per_s": "1.4e+14", "log10_rate_constant_per_s": {"rev-vdW-DF2": [-10.6, -6.2, -3.1], "r²SCAN+rVV10": [-13.2, -8.3, -4.9], "optB88-vdW": [-9.6, -5.4, -2.4], "RPBE": [-7.3, -3.5, -0.8], "range": [5.9, 4.8, 4.1], "range_without_RPBE": [3.6, 2.9, 2.5]}}, "from_the_gas": {"about": "Of an ideal gas that is trapped at every collision, and then either leaves or takes this step, on 15 sites a nm².", "collisions_per_site_and_s_at_10_Pa": [6500.0, 5900.0, 5400.0], "log10_chance_per_collision": {"rev-vdW-DF2": [0.0, 0.0, 0.0], "r²SCAN+rVV10": [0.0, 0.0, 0.0], "optB88-vdW": [0.0, 0.0, 0.0], "RPBE": [-0.6, -0.9, -1.1], "range": [0.6, 0.9, 1.1], "range_without_RPBE": [0.0, 0.0, 0.0]}}}, "in_rev-vdW-DF2": {"apart": {"CH3CH2I*": "I to 2 Mo", "C2H5*": "C to 3 Mo; H to 1 Mo (×3); C to 1 Mo", "I*": "I to 3 Mo"}, "along_the_path": {"before": {"eV_against_the_top_on_the_structures_mesh": -0.11, "parting_C5–I8_Å": 2.4, "bonded": "I to 3 Mo"}, "top": {"eV_against_the_top_on_the_structures_mesh": 0.0, "parting_C5–I8_Å": 2.69, "bonded": "I to 3 Mo"}, "after": {"eV_against_the_top_on_the_structures_mesh": -2.2, "parting_C5–I8_Å": 4.09, "bonded": "C to 1 Mo; H to 1 Mo (×2); C to 3 Mo; I to 3 Mo"}}, "at_the_top": {"bonds_to_the_slab_Å": {"I8–Mo(s)": [2.78, 2.78, 2.9]}, "own_bonds_Å": {"C1–H2": 1.1, "C1–H3": 1.1, "C1–H4": 1.11, "C1–C5": 1.49, "C5–H6": 1.09, "C5–H7": 1.1}, "bader_charge_e": -0.35, "bader_charges_e": {"C1": 0.03, "H2": -0.0, "H3": 0.0, "H4": 0.02, "C5": -0.16, "H6": 0.03, "H7": 0.01, "I8": -0.27}, "work_function_eV": {"clean": 4.84, "with_it": 4.22}, "d_band_centre_of_the_bonded_atoms_when_clean_eV": -0.21, "largest_move_of_a_slab_atom_Å": 0.11, "wavenumbers_cm-1": "194i 39 58 71 84 107 127 168 195 463 788 809 955 1042 1166 1342 1398 1412 1419 2878 2911 2961 2990 3070", "structure_Å": "C1 0.00 0.00 3.78; H2 -0.44 -0.63 2.99; H3 0.60 -0.65 4.44; H4 -0.85 0.38 4.38; C5 0.78 1.14 3.22; H6 1.45 1.69 3.88; H7 0.24 1.80 2.52; I8 2.93 -0.15 2.24; Mo(s) 2.34 -1.68 0.01; Mo(s) 1.35 0.98 0.08; Mo(s) 4.19 0.94 0.01"}}, "notes": ["No barrier was sought between the gas and its adsorbed state."], "run_times": ["a search for a fragment's poses with the learned potential PET-MAD (72 atoms): 280 s on 16 vCPUs (AMD EPYC).", "a search for a step's saddles with the learned potential PET-MAD (72 atoms): 686 s on 16 vCPUs (AMD EPYC).", "rev-vdW-DF2 search for a saddle and its ends in our DFT code, with the learned potential PET-MAD choosing the steps (72 atoms): 1,462 s on 16 vCPUs (AMD EPYC).", "rev-vdW-DF2 relaxation of a slab in our DFT code (64 atoms): 29 s on 16 vCPUs (AMD EPYC).", "rev-vdW-DF2 single point on a slab in our DFT code, with a search for lower electronic states, 3 runs (64 to 72 atoms): 20 to 436 s each on 16 vCPUs (AMD EPYC).", "r²SCAN+rVV10 single point on a slab in our DFT code, with a search for lower electronic states, 2 runs (64 to 72 atoms): 166 to 204 s each on 16 vCPUs (AMD EPYC).", "optB88-vdW single point on a slab in our DFT code, with a search for lower electronic states, 2 runs (64 to 72 atoms): 41 to 77 s each on 16 vCPUs (AMD EPYC).", "RPBE single point on a slab in our DFT code, with a search for lower electronic states, 2 runs (64 to 72 atoms): 45 to 57 s each on 16 vCPUs (AMD EPYC).", "searches for saddles and their ends with a learned potential, and not DFT (72 atoms): 36 s on one shared H100.", "rev-vdW-DF2 force constants of an adsorbate by finite differences in our DFT code, 2 runs (72 atoms): 446 to 465 s each on 16 vCPUs (AMD EPYC)."]}